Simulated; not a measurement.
{"film": "amorphous In–Ga–Zn oxide (In:Ga:Zn = 10:1:1)", "defect": "an oxygen vacancy", "method": "Plane-wave PAW DFT in VASP 6.6.1, with the potentials In_d, Ga_d_GW, Zn, O and H, at 450 eV, in a periodic amorphous cell of about 72 metal atoms, made self-consistent at the one k-point (¼, ¼, ¼). Each run begins with a rough one in PBEsol, which in a charged cell gives a BRMIX warning, as it starts from neutral atoms. Every run is a single point at a structure that r²SCAN relaxed in our DFT code, in a cell that a learned potential had quenched. A defect's structure is a minimum from a search about one site. It needn't be the lowest there, nor its charge the stable one. The cell has one defect for about 100 O, and a uniform background cancels any charge. Its O are matched to the perfect film's by the least movement, which also names any vacant site, and a distance from the defect is from the nearest of that site and its H. r²SCAN and LAK are meta-GGAs, and HSE06 is a screened hybrid. A quadrupole coupling, as NMR sees it, is C_Q = eQV_zz/h, where V_zz is the largest principal value in size of the electric field gradient at the nucleus, with the atoms at rest and no spin. η is that tensor's asymmetry, from 0 to 1, and near 1 the sign of C_Q means little. Q is 2.85783 for ²H, −25.58 for ¹⁷O, 772 for ¹¹⁵In, 107 for ⁷¹Ga and 122 for ⁶⁷Zn, in mb (Pyykkö, Mol. Phys. 116, 1328, 2018), the last good to 8%. The cores are frozen, so their polarisation is left out. The atoms described are any H, any hydroxyl's O, the nearest metal to any H on metal and, where electrons are trapped, the nearby metal or pair of metals whose spheres gain most s electrons in r²SCAN. Beside an H, those must also match the metals that hold the electrons in our DFT code. If that leaves no O or no metal, the most changed one is added, which is that within 4 Å whose 1s level the defect moves most, up or down. In, Ga and Zn count as bonded to O within 2.65, 2.35 and 2.5 Å, and to H within 2.45, 2.2 and 2.25, and H to O within 1.3.", "film's_making": "The film is modelled by 7 cubic, periodic and stoichiometric cells of 177 atoms, with no surface and no hydrogen of their own. A learned potential cooled each from a melt, at 30 K/ps from 1,900 to 700 K, at no pressure. Most compositions were cooled more slowly, but those like this one then tend to crystallise. 1 more of this film's cells was dropped for beginning to crystallise. r²SCAN relaxed the cells to zero pressure, though a cube keeps a shear stress of about 1 GPa, and aged them: it put a vacancy (neutral, and +2) or a proton at each O, or a hydride beside each metal atom, relaxed, undid that and relaxed again, and kept any form that was over 0.04 eV lower with no O–O or metal–metal bond. A wider search can still find lower ones. A sputtered or ALD film isn't made so, and its structure may differ.", "known_errors": "Against PySCF's r²SCAN with all electrons in 11 small molecules, the gradients at In, Ga and Zn were on average 10 to 12% too small with the usual potentials, and 2 to 4% with semicore ones, which free the next s and p shells. With either they were about 4% too small at O, and 3% too large at H. In four cells of amorphous InGaZnO₄, semicore potentials raised In's by 10%, Ga's by 9% and Zn's by 4%. No value here is corrected for that. In five defects' cells with the usual potentials, a cutoff of 600 eV or four k-points moved an element's in r²SCAN by under 1% on average. No larger cell was tried, and no second code has repeated a film.", "lab_check": "Against seven measured couplings of Zn, Ga and O in crystalline oxides and hydroxides, r²SCAN's median miss was 20%, which misses our bar of 15%, LAK's 20% and HSE06's 18%. r²SCAN's were 20 to 26% too small at three Ga, 43% at the one Zn, and up to 17% too large at three O. With semicore potentials, which we tried afterwards, its median miss was 18%. We found none at In or H, or in a film.", "series": "Quadrupole couplings: oxygen vacancies in amorphous In–Ga–Zn oxide (In:Ga:Zn = 10:1:1)", "cell": {"name": "cell 1, site 130", "atoms_with_no_defect": "In60 Ga6 Zn6 O105", "side_Å": 13.34, "film's_density_g/cm³": 6.57}, "charge": "+2", "metals_about_the_vacant_site_in_the_perfect_film": "In3", "atoms_within_4_Å_of_the_defect_or_described_below,_by_their_numbers_in_this_cell,_xyz_in_Å": "the vacant site: 0.00 0.00 0.00; In 48: -0.31 2.38 -0.06; In 3: -0.98 -2.21 0.90; O 118: 0.15 -0.76 -2.48; O 153: -2.32 -1.21 -0.37; O 165: 1.54 1.93 -0.97; O 93: -0.61 -1.01 2.45; In 14: -1.89 -0.09 -2.14; In 50: 2.26 0.06 -1.75; O 123: -2.24 2.10 0.55; O 84: -1.31 2.00 -2.04; Zn 69: 0.57 -2.58 -1.77; Zn 67: 1.26 -0.87 3.02; O 107: 0.49 -3.39 -0.06; O 82: 2.49 -2.03 -1.51; O 101: 0.57 2.97 1.88; O 167: 2.53 -1.70 1.85; O 133: 3.12 1.37 1.65", "about_this_form": ["A wider search in r²SCAN has since found a lower form at this site and charge."], "nuclei": [{"nucleus": "¹⁷O of atom 118", "is": "the most changed O within 4 Å", "neighbours_(and_how_many_O_each_metal_has)": "Zn at 1.99 Å (4 O), In at 2.17 Å (5 O), In at 2.28 Å (6 O), In at 2.38 Å (6 O)", "from_the_defect_Å": 2.6, "in_the_perfect_film": "Zn at 1.93 Å (4 O), In at 2.05 Å (5 O), In at 2.08 Å (6 O)", "moved_from_there_Å": 0.46, "in_the_perfect_film_in_r²SCAN": {"C_Q_MHz": 4.87, "η": 0.43}, "C_Q_MHz": {"r²SCAN": 2.48, "LAK": 2.39, "HSE06": 2.62}, "η": {"r²SCAN": 0.6, "LAK": 0.52, "HSE06": 0.63}}, {"nucleus": "¹¹⁵In of atom 50", "is": "the most changed metal within 4 Å", "neighbours": "O at 2.12, 2.15, 2.16, 2.22, 2.38 and 2.63 Å; nearest metal Ga at 3.00 Å", "from_the_defect_Å": 2.86, "in_the_perfect_film": "O at 2.09, 2.16, 2.16, 2.21 and 2.22 Å; nearest metal In at 3.07 Å", "moved_from_there_Å": 1.34, "in_the_perfect_film_in_r²SCAN": {"C_Q_MHz": 253, "η": 0.93}, "C_Q_MHz": {"r²SCAN": -195, "LAK": -193, "HSE06": -205}, "η": {"r²SCAN": 0.92, "LAK": 0.91, "HSE06": 0.93}}], "other_atoms_within_4_Å": {"columns": "the atom (and its neighbours), its distance from the defect in Å, C_Q in MHz in the perfect film in r²SCAN, the same here in r²SCAN, LAK and HSE06, and η here in r²SCAN", "rows": ["In 48 (5 O, was 6 O) 2.40 219 -185 -183 -196 0.46", "In 3 (4 O, was 5 O) 2.58 115 -317 -311 -337 0.69", "O 153 (In3, was In4) 2.65 3.31 5.10 4.77 5.37 0.03", "O 165 (In3Ga) 2.65 2.31 3.64 3.50 3.73 0.19", "O 93 (In2Zn, was In3Zn) 2.72 1.76 5.25 4.69 5.57 0.28", "In 14 (5 O) 2.86 -181 129 128 136 0.26", "O 123 (In2Ga, was In2GaZn) 3.13 3.48 4.50 4.23 4.72 0.94", "O 84 (In2Ga) 3.14 -4.61 4.57 4.30 4.74 0.95", "Zn 69 (4 O) 3.18 17.9 -21.0 -21.2 -22.1 0.89", "Zn 67 (4 O) 3.38 24.4 35.8 36.7 36.3 0.30", "O 107 (In3Zn) 3.42 -2.62 -2.28 -2.25 -2.37 0.85", "O 82 (In3Zn) 3.56 3.09 3.67 3.57 3.81 0.59", "O 101 (In4) 3.56 1.17 1.82 1.76 1.90 0.44", "O 167 (In3Zn) 3.56 -2.18 -1.65 -1.47 -1.71 0.73", "O 133 (In3) 3.78 3.79 5.19 4.71 5.50 0.08"]}, "run_times": ["r²SCAN ground state, with core levels and field gradients, in VASP, 2 runs (176 to 177 atoms): 665 to 693 s each on 16 vCPUs (AMD EPYC).", "LAK ground state, with core levels and field gradients, in VASP (176 atoms): 699 s on 16 vCPUs (Intel Xeon).", "HSE06 ground state, with core levels and field gradients, in VASP (176 atoms): 3,229 s on 16 vCPUs (Intel Xeon)."]}